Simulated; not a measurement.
{"formula": "Li2NiMnTi2O8", "space_group": "C2/m", "property": "magnetic ground state among collinear orders", "method": {"name": "r²SCAN+U (U = 2.4 eV on Ni, 1.7 eV on Mn and 1.4 eV on Ti)", "program": "dft", "known_error": "On oxides and halides with a U in our tests, it told rightly whether a magnet has a net moment or is an antiferromagnet in 158 of 184, missed measured ordered moments by 0.3 μB on average, and gave an order to 10 of 11 that really have none. Its competing phases and elements may have used any of our builds. Put on one zero, their energies agreed within 0.13 meV per atom in nine of ten, but about one magnetic run in fifty ended in another state."}, "notes": ["The moments are spins alone, and a site's is that within a sphere whose radius is about 0.4 of its atom's shortest bond.", "A label such as O2 counts that element's sites, in the structure's order.", "In our tests on oxides, the gap in r²SCAN with a U missed measured ones by 0.5 eV on average, and was about as often too wide as too narrow."], "caution": "Some of these results are doubtful; see the notes after them.", "values": {"magnetic_order": "antiferromagnetic", "kind_of_order_is_decided_in_this_method": true, "net_moment_μB_per_formula_unit": 0.0, "site_moments_μB": {"Ni": [1.66, -1.66], "Mn": [2.63, -2.63], "O2": [0.04, -0.04], "O3": [0.04, -0.04]}, "list_of_orders": [{"order": "the ground state's order (spins opposed in all of the Mn–Ni pairs at 2.94 Å, none at 5.08 Å, all of the Ni–Ni pairs at 5.84 Å and none at 5.88 Å)", "energy_meV_per_magnetic_atom": -22}, {"order": "spins opposed in all of the Mn–Ni pairs at 2.94 Å, half at 5.08 Å, half of the Ni–Ni pairs at 5.84 Å and none at 5.88 Å", "energy_meV_per_magnetic_atom": -21}, {"order": "Mn opposed to Ni (spins opposed in all of the Mn–Ni pairs at 2.94 Å, all at 5.08 Å, none of the Ni–Ni pairs at 5.84 Å and none at 5.88 Å)", "energy_meV_per_magnetic_atom": -19.4}, {"order": "parallel spins", "energy_meV_per_magnetic_atom": 0}]}, "structure": {"cell": {"a": 10.057, "b": 5.913, "c": 5.885, "beta": 124.95}, "sites": [["Li", "4i", 0.377, 0, 0.1403], ["Ni", "2a", 0, 0, 0], ["Mn", "2c", 0, 0, 0.5], ["Ti", "4f", 0.25, 0.25, 0.5], ["O", "4i", 0.236, 0, 0.7158], ["O", "4i", 0.2481, 0, 0.2839], ["O", "8j", 0.0138, 0.2237, 0.2808]], "relaxed_in": "r²SCAN+U (U = 2.4 eV on Ni, 1.7 eV on Mn and 1.4 eV on Ti)", "starting_structure": "a calculated one from the Materials Project"}, "ground_state": {"method": "r²SCAN+U", "program": "dft", "energy_above_hull_meV_per_atom": 30}, "notes_on_the_results": {"notes": ["By their coarse meshes of k-points, the list's energies can be several meV off.", "Spins are opposed in all of the Mn–Ni pairs at 2.94 Å. The spins form alternating (1 0 −1) layers, 2.9 Å apart.", "This is the lowest state found from ten collinear starts. The list's distances and energies, per Ni or Mn atom, are from rougher runs with fewer k-points, on the structure relaxed from parallel spins. With the two compared states relaxed and with the full k-points, this state lies 22 meV per Ni or Mn atom below parallel spins. In rougher runs, whose k-points may differ, another magnetic order lies only 2.4 meV per Ni or Mn atom above the one that is given, and has a gap in r²SCAN+U that is about 0.5 eV narrower. The list leaves out further states, from −12.6 up."]}}